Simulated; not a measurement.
{"formula": "TmMgInBr6", "space_group": "P-31c", "property": "relaxed structure and formation energy", "method": {"name": "r²SCAN+rVV10", "program": "our DFT code"}, "notes": ["A learned potential took the relaxation's first steps, and DFT finished it. No distortion of lower symmetry was looked for, except any that an order of spins or orbitals brings, so the crystal may be unstable against one.", "The hull is built from a list of measured and predicted phases of these elements, in the same method. Most of those were relaxed by a learned potential and then loosely by DFT, which in a few left the potential's cell as it was.", "Through its 6 Br, Tm shares edges with 3 Mg, and corners with 6 In. Through its 6 Br, Mg shares edges with 3 Tm, and corners with 6 In. Through its 6 Br, In shares corners with 6 Tm and 6 Mg.", "Our list of phases has no other structure of this formula, so none was compared.", "Tm is calculated as trivalent, with its 4f electrons held in the core, so their moment and levels are left out. Its PAW file is pslibrary's, regenerated with an added f projector that was set by agreement with VASP.", "Holding 4f in the core leaves false steps in formation energy from one lanthanide to the next. The energy above the hull mostly cancels these steps. A frozen 4f shell overstates the lanthanides' contraction. In our r²SCAN tests against measured cells, insulators' volumes were typically 2% too large with Pr or Nd and 1 to 2% too small with Dy to Tm, against 0.5% too large with Y, La or Lu. Tm's empty 4f level may really lie below the conduction band, and narrow the gap.", "The gap in r²SCAN+rVV10 is usually too narrow, unless a real 4f level lies inside it."], "structure": {"cell": {"a": 7.015, "c": 13.909}, "sites": [["Tm", "2c", "1/3", "2/3", 0.25], ["Mg", "2d", "2/3", "1/3", 0.25], ["In", "2b", 0, 0, 0], ["Br", "12i", 0.0079, 0.3762, 0.6371]], "relaxed_in": "r²SCAN+rVV10", "before_relaxation": {"source": "a calculated one from the Alexandria database", "space_group": "P-31c", "cell": {"a": 7.109, "c": 14.575}, "sites": [["Tm", "2c", "1/3", "2/3", 0.25], ["Mg", "2d", "2/3", "1/3", 0.25], ["In", "2b", 0, 0, 0], ["Br", "12i", 0.0072, 0.3741, 0.6421]]}}, "values": {"formation_energy_eV_per_atom": -1.652, "energy_above_hull_meV_per_atom": 28, "band_gap_eV": 3.38, "gap_is_direct": true, "least_direct_gap_eV": 3.38, "density_g_per_cm3": 4.41, "volume_Å3_per_atom": 32.93, "magnetic_order_without_4f_moments": "none", "dimensions_of_bonding": 3, "is_polar": false, "nearest_neighbours_Å": {"Mg–Br": 2.68, "Tm–Br": 2.75, "In–Br": 3.23}, "neighbours": {"Tm": "6 Br at 2.75 Å [TmBr₆ octahedron, angles 82 to 98°]", "Mg": "6 Br at 2.68 Å [MgBr₆ octahedron, angles 85 to 98°]", "In": "6 Br at 3.23 Å [InBr₆ octahedron]", "Br": "1 Mg at 2.68 Å, 1 Tm at 2.75 Å and 1 In at 3.23 Å"}, "lowest_mixture_of_other_formulas": [{"formula": "TmBr3", "space_group": "C2/m", "share_of_atoms": 0.444, "formation_energy_eV_per_atom": -2.126, "structure_is_by_analogy": true}, {"formula": "MgBr2", "space_group": "P-3m1", "share_of_atoms": 0.333, "formation_energy_eV_per_atom": -1.71, "structure_is_from": "the Materials Project"}, {"formula": "InBr", "space_group": "Cmcm", "share_of_atoms": 0.222, "formation_energy_eV_per_atom": -0.741, "structure_is_from": "the Materials Project"}], "energy_above_that_mixture_meV_per_atom": 28}, "notes_on_the_results": {"notes": ["The formation energy is relative to hcp Tm (taken without spin, though weak 5d moments would lower that metal by about 25 meV per atom in r²SCAN with 4f frozen), hcp Mg, fcc In and solid Br₂.", "No moments survive from a start with parallel spins.", "The band gap is direct, at Γ."], "on_the_method": {"known_error": "On compounds with a large volume per atom in our tests, it missed measured formation enthalpies by 0.06 eV per atom and volumes by 1.7% on average. Its competing phases and elements may have used any of our builds. Put on one zero, their energies agreed within 0.13 meV per atom in nine of ten, but about one magnetic run in fifty ended in another state."}}, "run_times": {"relaxation_and_ground_state": ["The learned potential PET-OMat, first guess at the structure, which DFT may not use (18 atoms): 7 s on 4 vCPUs (Intel Xeon).", "Our DFT code, r²SCAN+rVV10 single point (18 atoms, 32 k-points, spin-polarised): 13 s on 16 vCPUs (Intel Xeon).", "Our DFT code, r²SCAN+rVV10 relaxation, 2 runs (18 atoms): 15 s (32 k-points, 7 steps) and 15 s (75 k-points, 2 steps) on 16 vCPUs (Intel Xeon).", "Our DFT code, r²SCAN+rVV10 single point with band energies (18 atoms, 32 k-points, bands at 28 k-points): 12 s on 16 vCPUs (Intel Xeon).", "Our DFT code, r²SCAN+rVV10 single point with band energies (18 atoms, 32 k-points, bands at 3 k-points): 26 s on 4 vCPUs (Intel Xeon).", "Together these used 17 vCPU-minutes."]}}